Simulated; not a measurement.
{"formula": "NbSiAs", "space_group": "P4/nmm", "property": "dilute substitutional solute", "of": {"solute": "B", "on_the_site_of": "Si"}, "method": {"name": "r²SCAN supercell, relaxed in a fixed cell and corrected for its strain", "program": "dft", "known_error": "In pure non-magnetic metals, plain r²SCAN missed 22 measured heats of solution by 0.13 eV on average and up to 0.5, 32 changes of volume by 0.6 Å³ and up to 3.8, with transition metals' the worst, and 18 bindings with a vacancy by 0.07 eV and up to 0.2, and all three heats at saturation were 0.3 to 0.7 eV too high; no compound was checked."}, "notes": ["One atom of B took the place of one of Si in a supercell of 48 atoms that repeats every 9.9 Å, and the atoms were relaxed in the fixed cell."], "structure": {"origin_choice": 2, "cell": {"a": 3.503, "c": 7.922}, "sites": [["Nb", "2c", 0.25, 0.25, 0.2542], ["Si", "2a", 0.75, 0.25, 0], ["As", "2c", 0.25, 0.25, 0.6134]], "relaxed_in": "r²SCAN", "starting_structure": "a measured one from the Crystallography Open Database"}, "values": {"replaces": "Si", "heat_of_solution_from_its_element_eV": 0.62, "chemical_potential_of_the_replaced_atom_for_that_heat_from_its_element_eV": -0.35, "heat_of_solution_at_saturation_eV": 1.08, "change_of_volume_Å3_per_solute_atom": -8.2}, "ground_state": {"method": "r²SCAN", "program": "dft", "energy_above_hull_meV_per_atom": 0, "magnetic_order": "none"}, "notes_on_the_results": {"notes": ["Its heat of solution on Si is 0.62 eV, counted from α-rhombohedral B (space group R-3m). That is for the growth of the host that favours the solute most, with a chemical potential, counted from the element at 0 K, of −0.35 eV for Si, in equilibrium with solid NbAs from the Materials Project. At saturation the heat on Si is 1.08 eV, with chemical potentials, counted from the elements at 0 K, of −0.44 eV for B and −0.33 eV for Si, in equilibrium with solid NbAs₂ from the Materials Project, solid Nb₅B₁₂ from our own calculations and solid Nb₂B₃ from the Materials Project. That heat depends on how stable solid Nb₅B₁₂ really is, for which only a predicted structure was used. The higher the heat at saturation, the less dissolves there. The other elements' sites weren't calculated, and may be cheaper.", "Relaxing moves the nearest atoms: 4 Si by 0.13 Å inwards; 4 Nb by 0.03 Å inwards. The B stays on the site, and as nearest neighbours has 4 Si at 2.35 Å and 4 Nb at 2.64 Å. By the cell's stress and the host's bulk modulus, each atom of B would shrink the crystal by 8.2 Å³, or 51% of a mean atom's volume. For the fixed cell's strain, 0.03 eV has been taken off its energy there. This state has no moments, and no run started with one on the solute.", "No site between the atoms was calculated, and B usually prefers one in a metal. The cell was relaxed again after the B had been pushed 0.3 Å off its place, so that no symmetry could hold it. That gained no more than 0.02 eV. A lower form may still have been missed. Zero-point motion and the entropy of vibrations are left out."]}, "run_times": {"this_property": ["Choice of a supercell: 3 s on 16 vCPUs (AMD EPYC).", "r²SCAN single point, 3 runs (6 atoms, 1,600 k-points): 13 to 16 s each on 4 vCPUs (AMD EPYC), summing to 44 s.", "r²SCAN single point, 2 runs (48 atoms): 30 s (3×3×3 k-mesh, spin-polarised) and 45 s (200 k-points) on 16 vCPUs (AMD EPYC).", "r²SCAN relaxation in a fixed cell, 3 runs (48 atoms, 3×3×3 k-mesh): from 15 s (4 steps) to 56 s (5 steps) on 16 vCPUs (AMD EPYC), summing to 91 s.", "Together these used 48 vCPU-minutes.", "Its runs, timed or not, include those on the perfect crystal, but not any shared ones behind its elements' energies and its competing phases."]}}